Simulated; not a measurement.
{"material": "NbCo₂ on Si(001)", "family": "metallic compounds on silicon and germanium", "design": {"semiconductor": "Si", "face": "(001)", "contact": "NbCo2"}, "method": "Our DFT code. The contact is strained by up to 7% to fit the semiconductor's face, in up to eight orientations. For each, the learned potential PET-MAD searches where the two crystals end and how their outer atoms lie. Cells are ranked by its interface energy plus its energy for straining 1 nm of the contact. The lowest four, of those within 0.4 J/m² of the lowest, are relaxed in r²SCAN with PAW at 480 eV. Each alternates semiconductor and contact, with no vacuum and two interfaces, which are searched separately. Unless the face is polar, its barrier is the mean of the two. The electrostatic potential in the semiconductor's middle places the bulk's HSE06 band edges against r²SCAN's Fermi level, and the result is the mean over the cells. A cell's k-mesh is shifted to leave out the zone's centre and its other high-symmetry points, so that r²SCAN's narrow gap holds the Fermi level back less. VASP supplied the edges' small steps from the k-mesh to the true extrema, and the valence edge's rise by spin–orbit coupling.", "check_against_measurements": {"summary": "This method failed its comparison with measurements on such contacts. Against published barriers of 12 compound contacts on Si and Ge, half of them sputtered nitrides and most with one reading, it was 0.30 eV off (root mean square). The difference between two contacts was 0.36 eV off, which is worse than the 0.26 eV of predicting none, and had the right sign in only 7 of 18 pairs that differ by 0.2 eV or more. Three of the nitrides, including the worst miss, had an amorphous layer at the interface, which the calculation lacks, but it fails without them too. SiGe and interface energies are unchecked. So these values are this method's, and aren't known to be a real contact's.", "properties": {}}, "no_result": "1 of its 1 cells gave no result, as their electrons didn't reach self-consistency, their distances or energies were impossible, or their runs were lost.", "run_times": ["structure search with the learned potential PET-MAD (267 atoms): 1,533 s on 16 vCPUs (AMD EPYC)."]}